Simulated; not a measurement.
{"formula": "CdZnSe2", "space_group": "P-4m2", "property": "large polarons", "method": {"name": "r²SCAN+rVV10, by Fröhlich's model and Feynman's solution of it, from the band masses, the Born charges and the vibrations at Γ, with the response to a field in r²SCAN", "program": "dft", "known_error": "In our tests on six simple semiconductors and halides, the electrons' coupling lay within 20% of the value that follows from measurements in five (listed by Devreese, arXiv:cond-mat/0004497) and was half of it in CuCl (whose measured phonon we took from memory), and holes, edges of d or f bands and compounds of Pb, Bi or Po weren't tested."}, "notes": ["Spin–orbit coupling is left out. Where the edge is made of the p, d or f levels of Se, it can change a mass severalfold, and the other values change with the mass.", "Masses are in electron masses, at the polar phonons' energy from each band edge, and α is the Fröhlich coupling. The model leaves out short-range forces, which can trap a carrier whatever its α.", "The remaining notes are on the crystal's structure and ground state.", "The gap in r²SCAN+rVV10 is typically 20 to 30% too narrow, by our tests."], "caution": "Some of these results are doubtful; see the notes after them.", "structure": {"cell": {"a": 4.125, "c": 5.939}, "sites": [["Cd", "1a", 0, 0, 0], ["Zn", "1c", 0.5, 0.5, 0.5], ["Se", "2g", 0, 0.5, 0.2739]], "relaxed_in": "r²SCAN+rVV10", "starting_structure": "a calculated one from the Materials Project"}, "values": {"electron_frohlich_coupling": 0.376, "electron_polaron_binding_meV": 10, "electron_polaron_mass_m_e": 0.12, "hole_frohlich_coupling": 0.816, "hole_polaron_binding_meV": 23, "hole_polaron_mass_m_e": 0.63, "mean_longitudinal_polar_phonon_meV": 28}, "ground_state": {"method": "r²SCAN+rVV10", "program": "dft", "energy_above_hull_meV_per_atom": 14, "magnetic_order": "none"}, "notes_on_the_results": {"notes": ["ε∞ is 6.50 and ε₀ is 9.74, and 1/ε∞ − 1/ε₀, as a mean over directions, is 0.0512. The longitudinal polar modes that screen most lie at about 27 meV.", "Electrons, at Γ: the conductivity mass is 0.11, and α uses ⟨√m⟩² = 0.11. Summed over the polar modes, α is 0.38, and with a mean phonon of 28 meV the length √(ħ/2mω) is 35.7 Å. The polaron is bound by 10.4 meV, and its mass is 0.12.", "Holes, at Γ: the conductivity mass is 0.53, and α uses ⟨√m⟩² = 0.51, over 2 bands. Summed over the polar modes, α is 0.82, and with a mean phonon of 28 meV the length √(ħ/2mω) is 16.5 Å. The polaron is bound by 22.7 meV, and its mass is 0.63. With the band's anisotropy, the coupling is taken to add to the polaron's mass as α = 0.92 would in a round band. By direction and band, the masses run from about 0.10 to 2.4 or more, so one mass stands for them only roughly.", "With so narrow a calculated gap, ε∞ and a light band's mass can be far off, and the polarons' values with them.", "The remaining notes are on the crystal's structure and ground state.", "Another structure of this formula, one built by analogy in space group I-42d, lies 10 meV per atom below the crystal."]}, "run_times": {"this_property": ["r²SCAN+rVV10 finite-difference Γ-point phonons with their ground state (4 atoms, 216 k-points): 16 s on 16 vCPUs (AMD EPYC).", "r²SCAN DFPT permittivity and Born charges with their ground state (4 atoms, 216 k-points, 1,000-point k-mesh for the density and further k-points of its own for the field's response): 58 s on 4 vCPUs (AMD EPYC).", "r²SCAN+rVV10 single point with band energies (4 atoms, 96 k-points, bands at 49 k-points): 8 s on 4 vCPUs (AMD EPYC).", "Together these used 8.7 vCPU-minutes."]}}